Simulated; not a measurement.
{"formula": "Cu2CdSiS4", "space_group": "Pmn2_1", "property": "relaxed structure and ground state", "method": {"name": "AM05", "program": "VASP 6.6.1", "in_general": "The crystal is relaxed with density functional theory in VASP, a plane-wave PAW code, using AM05, a GGA functional, with spin. DFT starts from a learned potential's guess (PET-MAD or PET-OMat) where that lies near the starting structure, and from the starting structure too where the guess goes far. A few collinear magnetic orders are tried wherever a moment survives, and the relaxation keeps the starting symmetry unless such an order lowers it. All this is at 0 K, for perfectly ordered crystals, without zero-point energy, spin–orbit coupling, a Hubbard U or long-range dispersion forces. VASP gives the energies, forces and stresses, and our own optimiser moves the atoms and the cell, with the stress corrected for the finite cutoff."}, "structure": {"cell": {"a": 7.56, "b": 6.412, "c": 6.199}, "sites": [["Cu", "4b", 0.2483, 0.1742, 0], ["Cd", "2a", 0, 0.349, 0.4976], ["Si", "2a", 0, 0.6799, 0.9934], ["S", "2a", 0, 0.3554, 0.9042], ["S", "2a", 0, 0.7096, 0.3393], ["S", "4b", 0.2258, 0.8415, 0.865]], "relaxed_in": "AM05", "starting_structure": "a calculated one from the Materials Project", "before_relaxation": {"space_group": "Pmn2_1", "cell": {"a": 7.661, "b": 6.495, "c": 6.284}, "sites": [["Cu", "4b", 0.2482, 0.1756, 0], ["Cd", "2a", 0, 0.349, 0.497], ["Si", "2a", 0, 0.6812, 0.993], ["S", "2a", 0, 0.3594, 0.9047], ["S", "2a", 0, 0.7099, 0.3356], ["S", "4b", 0.2239, 0.8411, 0.8655]]}}, "values": {"volume_Å3_per_atom": 18.78, "density_g_per_cm3": 4.37, "band_gap_eV": 1.14, "least_direct_gap_eV": 1.14, "magnetic_order": "none"}, "notes_on_the_results": {"notes": ["Relaxed Cu₂CdSiS₄: space group Pmn2_1, 16 atoms in the primitive cell, 18.78 Å³ per atom, 4.37 g/cm³", "Neighbours: Cu has 4 S (2 at 2.27, 1 at 2.29 and 1 at 2.30 Å) [CuS₄ tetrahedron, angles 102 to 114°]. Cd has 4 S (1 at 2.51, 1 at 2.52 and 2 at 2.54 Å) [CdS₄ tetrahedron]. Si has 4 S at 2.15 Å [SiS₄ tetrahedron, angles 105 to 112°]. S1 has 1 Si at 2.15 Å, 2 Cu at 2.29 Å and 1 Cd at 2.52 Å. S2 has 1 Si at 2.15 Å, 2 Cu at 2.27 Å and 1 Cd at 2.51 Å. S3 has 1 Si at 2.15 Å, 2 Cu at 2.27 and 2.30 Å and 1 Cd at 2.54 Å. The shortest Cu–Cd distance is 3.60 Å, Cu–Si 3.68 Å, Cd–Si 3.74 Å and Cu–Cu 3.75 Å.", "Elemental S couldn't be calculated in AM05, so there is no formation energy.", "Magnetism: no moments survive from a start with parallel spins.", "Band gap (AM05): 1.14 eV, direct, at Γ."]}, "run_times": {"this_calculation": ["VASP, AM05 single point, 2 runs (16 atoms): 30 s (3×3×3 k-mesh, spin-polarised, light settings) and 50 s (72 k-points) on 32 vCPUs (Intel Xeon).", "The learned potential PET-OMat, finite-difference Hessian to precondition DFT's relaxation (16 atoms): 9 s on 4 vCPUs (Intel Xeon).", "VASP, AM05 relaxation (16 atoms, 3×3×3 k-mesh, 3 steps): 54 s on 32 vCPUs (Intel Xeon).", "VASP, AM05 single point with band energies (16 atoms, 36 k-points, bands at 76 k-points): 79 s on 32 vCPUs (Intel Xeon).", "Together these used 1.9 vCPU-hours."]}}